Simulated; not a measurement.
{"formula": "SrCa2ZnSe4", "space_group": "Cmcm", "property": "effective masses", "method": {"name": "r²SCAN+rVV10 without spin–orbit coupling or phonons, as the bare bands' conductivity masses, averaged over each edge's carriers at 300 K", "program": "The DFT code and BoltzTraP2 26.3.1", "known_error": "In our tests against HSE06 with spin–orbit coupling, r²SCAN's mean masses were 8% off for the electrons of 12 semiconductors and 13% off for the holes of nine, which were mostly too light."}, "notes": ["A carrier's mass is the harmonic mean over directions.", "The distance to the next band is the least at one k-point, among the states within 0.1 eV of the edge.", "Coordinates of k are in the reciprocal axes of the conventional cell.", "The remaining notes are on the crystal's structure and ground state.", "The gap in r²SCAN+rVV10 is typically 20 to 30% too narrow, by our tests."], "values": {"electron_mass_mₑ": 0.4, "electron_masses_by_direction_mₑ": {"along a": 0.2, "along b": 0.79, "along c": 0.87}, "electron_density_of_states_mass_mₑ": 0.5, "effective_density_of_conduction_states_at_300_K_per_cm3": 8.9e+18, "conduction_bottom_at": "zone-boundary point k = (0, 1, 0)", "distance_to_the_next_conduction_band_eV": 0.2, "hole_mass_mₑ": 0.7, "hole_masses_by_direction_mₑ": {"along c": 0.34, "along b": 1.2, "along a": 1.7}, "hole_density_of_states_mass_mₑ": 0.83, "effective_density_of_valence_states_at_300_K_per_cm3": 1.9e+19, "valence_top_at": "Γ", "distance_to_the_next_valence_band_eV": 0.1}, "structure": {"cell": {"a": 4.128, "b": 13.874, "c": 14.477}, "sites": [["Sr", "4c", 0, 0.1176, 0.25], ["Ca", "8f", 0, 0.3697, 0.0544], ["Zn", "4c", 0, 0.8434, 0.25], ["Se", "4a", 0, 0, 0], ["Se", "4c", 0, 0.445, 0.25], ["Se", "8f", 0, 0.2695, 0.6224]], "relaxed_in": "r²SCAN+rVV10", "starting_structure": "a calculated one from the Alexandria database"}, "ground_state": {"method": "r²SCAN+rVV10", "program": "dft", "energy_above_hull_meV_per_atom": 68, "magnetic_order": "none"}, "run_times": {"this_property": ["r²SCAN+rVV10 single point with band energies, 6 runs (16 atoms, 24 k-points): from 12 s (bands at 40 k-points) to 38 s (bands at 320 k-points) on 16 vCPUs (AMD EPYC), summing to 2.6 min.", "BoltzTraP2, band interpolation and Boltzmann transport (16 atoms, 7 bands, 537 irreducible k-points): 31 s on 4 vCPUs (AMD EPYC).", "Together these used 43 vCPU-minutes."]}}